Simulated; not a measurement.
{"material": "CaSi", "structure_type": "CrB type", "space_group": "Cmcm (63)", "method": "Plane-wave PAW DFT, on a perfect, fully ordered crystal. r²SCAN, PBEsol and RPBE each relaxed it at 0 K within its space group, and searched its primitive cell for a lower electronic or magnetic state. Each keeps its own lattice. The main method is r²SCAN, whose lattice and moments any further method takes, with no such search. Spin–orbit coupling is left out unless it's named. Each film or square line is a flawless single crystal at 295 K, with the bulk's bands, and with walls that are assumed to scatter every electron diffusely. Grain boundaries, liners, surface states and confinement are left out, so the narrowest widths only show that model's limit. It's solved in the relaxation-time approximation, in which each state takes the transport time of the nearest patch of the Fermi surface in the bulk's full Boltzmann solution for scattering by phonons. A mean is over 192 evenly spread orientations, as for long grains in series.", "lab_check": "This model passed its lab check on elemental metals' films. With diffuse faces the main method differed from 16 measured rises in resistivity of thin single-crystal films, of 6 elemental metals and nearly all from one laboratory, by 39% on average (12 too low), where our limit for passing is 50%, and gave about half of the one magnet's. It differed from 12 less certain values by a factor of 1.5 on average. An earlier study of this model missed a stricter limit on more films. Lines are unchecked. No compound has a firm check.", "conventional_cell_by_method": {"r²SCAN": {"a_A": 4.5438, "b_A": 10.6964, "c_A": 3.9006}, "PBEsol": {"a_A": 4.4747, "b_A": 10.6513, "c_A": 3.8618}, "RPBE": {"a_A": 4.5934, "b_A": 10.8702, "c_A": 3.93}}, "primitive_cell_in_r²SCAN": {"vectors_A": [[2.2719, -5.3482, 0.0], [2.2719, 5.3482, 0.0], [0.0, 0.0, 3.9006]], "fractional_sites": [["Ca", 0.1384, 0.8616, 0.75], ["Ca", 0.8616, 0.1384, 0.25], ["Si", 0.4314, 0.5686, 0.75], ["Si", 0.5686, 0.4314, 0.25]]}, "largest_difference_from_a_fuller_solution_on_the_Cartesian_axes_at_5_to_20_nm_percent": {"r²SCAN": 2.3, "PBEsol": 2.2, "RPBE": 2.7}, "widths_nm": [2, 3, 4, 5, 7, 10, 15, 20, 30, 50], "mean_resistivity_uohm_cm": {"r²SCAN": {"bulk": 42.7, "film": [129.0, 103.0, 89.6, 80.8, 70.4, 62.2, 55.5, 52.2, 48.8, 46.2], "line": [234.0, 171.0, 140.0, 120.0, 98.1, 81.2, 67.9, 61.3, 54.7, 49.7]}, "PBEsol": {"bulk": 36.3, "film": [105.0, 84.4, 73.4, 66.4, 58.1, 51.6, 46.3, 43.7, 41.1, 39.1], "line": [186.0, 137.0, 112.0, 97.2, 79.7, 66.4, 56.0, 50.8, 45.7, 41.8]}, "RPBE": {"bulk": 41.6, "film": [119.0, 95.7, 83.2, 75.4, 66.1, 58.8, 52.9, 49.9, 47.0, 44.7], "line": [210.0, 155.0, 127.0, 110.0, 90.3, 75.3, 63.7, 57.9, 52.1, 47.7]}}, "least_and_most_of_the_orientations_tried_in_r²SCAN_uohm_cm": {"film": {"5 nm": [34.9, 144.0], "10 nm": [29.8, 106.0], "20 nm": [26.9, 85.1]}, "line": {"5 nm": [51.8, 187.0], "10 nm": [38.0, 125.0], "20 nm": [30.8, 94.4]}}, "by_top_face_in_r²SCAN_uohm_cm": {"(001), with the current along [100]": {"film": {"5 nm": 74.5, "10 nm": 57.5, "20 nm": 48.3}, "line": {"5 nm": 91.2, "10 nm": 65.4, "20 nm": 52.1}}, "(001), with the current at right angles to [100]": {"film": {"5 nm": 144.0, "10 nm": 106.0, "20 nm": 85.1}, "line": {"5 nm": 181.0, "10 nm": 123.0, "20 nm": 93.2}}, "(100), with the current along [001]": {"film": {"5 nm": 38.9, "10 nm": 31.4, "20 nm": 27.4}, "line": {"5 nm": 51.8, "10 nm": 38.0, "20 nm": 30.8}}, "(100), with the current at right angles to [001]": {"film": {"5 nm": 94.8, "10 nm": 80.3, "20 nm": 72.6}, "line": {"5 nm": 181.0, "10 nm": 123.0, "20 nm": 93.2}}, "(010), with the current along [001]": {"film": {"5 nm": 34.9, "10 nm": 29.8, "20 nm": 26.9}, "line": {"5 nm": 51.8, "10 nm": 38.0, "20 nm": 30.8}}, "(010), with the current at right angles to [001]": {"film": {"5 nm": 55.9, "10 nm": 47.7, "20 nm": 43.5}, "line": {"5 nm": 91.2, "10 nm": 65.4, "20 nm": 52.1}}, "(110), with the current along [001]": {"film": {"5 nm": 40.1, "10 nm": 32.0, "20 nm": 27.6}, "line": {"5 nm": 52.2, "10 nm": 38.3, "20 nm": 31.0}}, "(110), with the current at right angles to [001]": {"film": {"5 nm": 116.0, "10 nm": 87.9, "20 nm": 73.5}, "line": {"5 nm": 187.0, "10 nm": 123.0, "20 nm": 91.2}}, "(101), with the current along [10-1]": {"film": {"5 nm": 66.3, "10 nm": 50.0, "20 nm": 41.2}, "line": {"5 nm": 81.7, "10 nm": 57.2, "20 nm": 44.7}}, "(101), with the current at right angles to [10-1]": {"film": {"5 nm": 133.0, "10 nm": 99.5, "20 nm": 81.6}, "line": {"5 nm": 183.0, "10 nm": 125.0, "20 nm": 94.4}}, "(011), with the current along [100]": {"film": {"5 nm": 72.9, "10 nm": 56.6, "20 nm": 47.8}, "line": {"5 nm": 91.6, "10 nm": 65.7, "20 nm": 52.3}}, "(011), with the current at right angles to [100]": {"film": {"5 nm": 124.0, "10 nm": 93.7, "20 nm": 76.8}, "line": {"5 nm": 157.0, "10 nm": 109.0, "20 nm": 84.4}}, "(111), with the current along [1-10]": {"film": {"5 nm": 121.0, "10 nm": 92.1, "20 nm": 76.3}, "line": {"5 nm": 186.0, "10 nm": 123.0, "20 nm": 90.7}}, "(111), with the current at right angles to [1-10]": {"film": {"5 nm": 66.7, "10 nm": 50.9, "20 nm": 42.3}, "line": {"5 nm": 92.1, "10 nm": 63.1, "20 nm": 48.2}}}, "mean_resistivity_of_a_10_nm_line": {"range_across_methods_as_percent_of_their_mean": 20.0, "over_copper's_in_the_same_functional": {"r²SCAN": 10.0, "PBEsol": 8.27, "RPBE": 8.68}}, "mean_resistivity_of_a_5_nm_line": {"range_across_methods_as_percent_of_their_mean": 21.0, "over_copper's_in_the_same_functional": {"r²SCAN": 8.3, "PBEsol": 6.77, "RPBE": 7.12}}, "run_times": ["r²SCAN relaxation of the crystal, with a search for lower electronic states, in the DFT code (4 atoms): 98 s on 16 vCPUs (AMD EPYC).", "PBEsol relaxation of the crystal, with a search for lower electronic states, in the DFT code (4 atoms): 49 s on 32 vCPUs (AMD EPYC).", "RPBE relaxation of the crystal, with a search for lower electronic states, in the DFT code (4 atoms): 60 s on 32 vCPUs (AMD EPYC).", "r²SCAN phonons and phonon-limited resistivity, in the DFT code (4 atoms): 606 s on 32 vCPUs (AMD EPYC).", "PBEsol phonons and phonon-limited resistivity, in the DFT code (4 atoms): 474 s on 32 vCPUs (AMD EPYC).", "RPBE phonons and phonon-limited resistivity, in the DFT code (4 atoms): 624 s on 32 vCPUs (AMD EPYC)."]}